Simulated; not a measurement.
{"formula": "ZrSnF6", "space_group": "P2/c", "property": "point defect", "of": {"defect": "Al on Zr's site"}, "method": {"name": "DD-RSH-CAM supercell at one k-point, with the atoms held where r²SCAN+rVV10 left them after a search in PBEsol, and corrected for its size", "program": "VASP 6.6.1, with our DFT code for the band gap and the permittivities, and pydefect 0.10.1 for the correction", "known_error": "Four deep acceptors' levels were 0.4 to 1.2 eV deeper than measured."}, "notes": ["Charges from +3 to −1 were calculated, in a supercell of 96 atoms whose images lie 10.3 Å apart. There, at one mean-value k-point, away from Γ, VASP relaxed 19 defect structures with PBEsol, and then, with r²SCAN+rVV10, the best at each charge that the defect held. A relaxation stops, often at its first step in the second functional, once it is predicted to gain under 4 meV more in the first or 8 meV in the second, and that gain is counted. One that runs out of steps may have up to 50 meV left. The size correction (after Kumagai and Oba) uses a static permittivity of 10 to 26 by axis.", "This Al has no valence electron left to give once the defect's charge is −1, so at +1 and +3 the further holes are on the host's atoms. Only the nearest neighbours are listed, so longer bonds may be left out.", "The remaining notes are on the crystal's structure and ground state.", "The gap of a halide in r²SCAN+rVV10 is typically 25 to 35% too narrow, by our tests."], "caution": "Some of these results are doubtful; see the notes after them.", "structure": {"cell": {"a": 6.614, "b": 5.128, "c": 7.319, "beta": 120.01}, "sites": [["Zr", "2e", 0, 0.02, 0.25], ["Sn", "2f", 0.5, 0.5294, 0.25], ["F", "4g", 0.1074, 0.1955, 0.0262], ["F", "4g", 0.2351, 0.3075, 0.4157], ["F", "4g", 0.3083, 0.1689, 0.8099]], "relaxed_in": "r²SCAN+rVV10", "starting_structure": "a measured one from the Crystallography Open Database"}, "values": {"host_band_gap_eV": 6.57, "stable_charges": null, "transition_levels": [{"charges": "+3/+1", "above_valence_band_eV": null, "below_conduction_band_eV": null}, {"charges": "+1/-1", "above_valence_band_eV": 2.54, "below_conduction_band_eV": 4.03}]}, "ground_state": {"method": "r²SCAN+rVV10", "program": "our DFT code", "energy_above_hull_meV_per_atom": 0, "magnetic_order": "none"}, "notes_on_the_results": {"notes": ["VASP then ran DD-RSH-CAM on five of the defect's structures and on the perfect cell, with the atoms held. Those are the states that were stable in r²SCAN or might become so, and the hybrid hasn't tested any other charge. The valence-band top is the perfect cell's highest level, moved by r²SCAN's step from its k-point to the true top, and the gap of 6.6 eV is DD-RSH-CAM's by our DFT code. These values leave out spin–orbit coupling, which narrows the ground state's gap by 0.04 eV. DD-RSH-CAM's share of exact exchange falls from 100% at short range to 32% at long range, which is the inverse of the crystal's electronic permittivity, and is half way between at 0.4 Å. Where a band edge is made of d levels whose shell isn't full, DD-RSH-CAM's gap can be far too wide: by 1 to 3 eV in the monoxides from MnO to NiO (Liu et al., 2020, J. Phys.: Condens. Matter 32, 015502). In our tests it is 0.7 eV too wide in TiO₂, whose shell is empty, and in LiCoO₂, whose cobalt has no moment, it is 6.5 eV where HSE06 gives 4.2.", "As the Fermi level rises through the gap, the defect's charge seems to go from +3 to +1, then −1. (+3/+1) isn't settled: at a charge of +2, its electron might trap itself in so polar a crystal, and no distortion that would trap it was calculated. Whatever that state's energy, the charges +3 and +1 cross 1.98 eV above the valence-band top and 4.60 eV below the conduction-band bottom. The charge of +1 may not be stable at all, since the state at a charge of +2 may lie lower. (+1/−1) lies 2.54 eV above the valence-band top and 4.03 eV below the conduction-band bottom. It takes more than one electron at once (negative U), and there the charge 0 lies 0.78 eV higher.", "Counting from the valence-band top, the study from r²SCAN+rVV10's energies, in HSE06's gap of 5.0 eV, has (+3/+1) unsettled at 1.02 eV; (+1/0) unsettled at 1.34 eV; (0/−1) at 1.56 eV. That puts (0/−1) 3.47 eV below HSE06's conduction-band bottom. That study's energy at a charge of 0 isn't plain r²SCAN's, whose self-interaction tends to spread a carrier. The trapped hole's energy is taken from its orbital, as calculated in the same structure without that carrier.", "At a charge of −1, it has 6 F at 1.80 to 1.92 Å, where Zr had 8 F at 2.04 to 2.27 Å (of which 2 F are now 2.96 to 3.13 Å away), and lies 0.5 Å off the site. At a charge of +1, it has 6 F at 1.79 to 1.85 Å, where Zr had 8 F at 2.04 to 2.27 Å (of which 2 F are now 3.12 to 3.16 Å away), and one F atom has moved 1.9 Å off its site. At a charge of +3, it has 6 F at 1.78 to 1.95 Å, where Zr had 8 F at 2.04 to 2.27 Å (of which 2 F are now 3.20 to 3.41 Å away), and lies 0.5 Å off the site, and 2 F atoms have moved 1.6 to 1.7 Å off their sites.", "At a charge of +3, DD-RSH-CAM leaves a force of 1.7 eV/Å, net of any in the perfect cell, on an atom, so that state might gain up to some tenths of an eV by relaxing. With self-interaction taken out, the study in r²SCAN traps a hole 1.56 eV from the valence-band top, at a charge of 0. Methods can differ by half an eV or more on such a carrier, even on one structure.", "At a charge of +3 at least one starting structure didn't settle, or rearranged the whole cell, and is left out.", "The remaining notes are on the crystal's structure and ground state.", "Only estimates put some other structures of this formula higher, so one may still be lower. They rest partly on a stored DFT result in our DFT code's r²SCAN, shifted by a fit to the scale of our DFT code's r²SCAN+rVV10, and partly on a structure that a learned potential relaxed, and DFT didn't."]}, "run_times": {"this_property": ["Our DFT code, r²SCAN DFPT permittivity and Born charges with their ground state (16 atoms, 48 k-points, further k-points of its own for the field's response): 11 s on 16 vCPUs (AMD EPYC).", "Our DFT code, RPA@r²SCAN dielectric matrix at one q-point with its ground state (16 atoms, 4 k-points, 897 empty bands, 150 eV screening cutoff): 22 s on 16 vCPUs (AMD EPYC).", "Our DFT code, DD-RSH-CAM single point (16 atoms, 30 k-points): 46 s on 16 vCPUs (AMD EPYC).", "Our DFT code, DD-RSH-CAM's screened stand-in single point with band energies (16 atoms, 30 k-points, bands at 2 k-points): 61 s on 16 vCPUs (AMD EPYC).", "Our DFT code, r²SCAN single point (16 atoms, 48 k-points): 8 s on 4 vCPUs (AMD EPYC).", "Our DFT code, r²SCAN single point (16 atoms, 180 k-points): 6 s on 16 vCPUs (AMD EPYC).", "Our DFT code, r²SCAN single point with band energies (16 atoms, 48 k-points, bands at 103 k-points): 12 s on 16 vCPUs (Intel Xeon).", "Our DFT code, r²SCAN single point with band energies, 2 runs (16 atoms, 48 k-points): 11 s (bands at 18 k-points) and 12 s (bands at 33 k-points) on 4 vCPUs (AMD EPYC).", "Our DFT code, HSE06 single point with band energies (16 atoms, 30 k-points, bands at 2 k-points): 53 s on 16 vCPUs (AMD EPYC).", "Our DFT code, r²SCAN single point with band energies (16 atoms, 96 k-points, bands at 4 k-points): 9 s on 4 vCPUs (AMD EPYC).", "Our DFT code, r²SCAN DFPT Γ-point phonons, permittivity and Born charges with their ground state (16 atoms, 48 k-points, further k-points of its own for the field's response): 30 s on 16 vCPUs (AMD EPYC).", "pydefect, finite-size charge corrections, 37 runs: 2 to 4 s each on 4 vCPUs, summing to 86 s.", "Its runs, timed or not, include those on the perfect crystal, and the semilocal search for the defect's structures."]}}